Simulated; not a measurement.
{"formula": "Ta3Ru4Sn", "space_group": "Pmmm", "property": "Bader charges", "method": {"name": "r²SCAN, with Bader's analysis of the density", "program": "our DFT code", "known_error": "In our tests on over 100 crystals, our DFT code's and VASP's mean charges of an element differed by 0.01 e in the median, and by about 0.3 e at most, in perchlorates, where our DFT code's match a calculation with all the electrons."}, "notes": ["Sites are numbered by element in the order of the structure's list, and are given only where an element's atoms differ by 0.05 e or more.", "A Bader charge is not an oxidation state: in a salt it's usually smaller, and in an alloy it also counts how the atoms share the space.", "Our own script averages the atoms' charges, and gives any maximum of the density on a bond between two like atoms of a non-metal or metalloid to those atoms.", "Electrons between the atoms, as in an electride, count as an atom's unless the density has a maximum there.", "The values leave out spin–orbit coupling."], "structure": {"cell": {"a": 3.383, "b": 4.328, "c": 8.672}, "sites": [["Ta", "1a", 0, 0, 0], ["Ta", "2r", 0, 0.5, 0.2457], ["Ru", "1f", 0.5, 0.5, 0], ["Ru", "1h", 0.5, 0.5, 0.5], ["Ru", "2s", 0.5, 0, 0.2458], ["Sn", "1c", 0, 0, 0.5]], "relaxed_in": "r²SCAN", "starting_structure": "a calculated one from the Alexandria database"}, "values": {"mean_charges_e": {"Ta": 1.25, "Ru": -1.04, "Sn": 0.41}, "charges_of_unlike_sites_e": {"Ta1": 1.22, "Ta2": 1.27, "Ru1": -1.15, "Ru2": -0.91, "Ru3": -1.06}, "mean_basin_volumes_Å3": {"Ta": 13.4, "Ru": 17.8, "Sn": 15.8}}, "ground_state": {"method": "r²SCAN", "program": "our DFT code", "energy_above_hull_meV_per_atom": 86, "magnetic_order": "none"}, "run_times": {"this_property": ["Our DFT code, r²SCAN single point with Bader charges (8 atoms, 640 k-points): 58 s on 4 vCPUs (Intel Xeon)."]}}